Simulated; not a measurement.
{"series": "XPS shifts: perfect cells of amorphous In–Ga–Zn oxides in which Zn is 1/6 of the cations", "what_changes": "how much of the rest is Ga, in place of In, and the rate of cooling where the members' names differ in it", "about": "These values are gathered from the members' own records, and the series may have further members that aren't given here. A pair of members is compared in the methods that have both. The methods disagree on it if two put it in opposite orders, each by more than any stated margin, and it's otherwise too close to tell if one is within that margin. Signs are counted likewise. A percentage is null where the mean size is within the margin. Agreement between methods doesn't show that they're right.", "quantities": [{"quantity": "the standard deviation over a film of the In 3d shift of an atom drawn at random, with the hole, in eV", "methods_and_checks": ["Plane-wave PAW DFT in VASP 6.6.1, with the potentials In_d, Ga_d_GW, Zn, O and H, at 450 eV, in a periodic amorphous cell of about 72 metal atoms, made self-consistent at the one k-point (¼, ¼, ¼). Each run begins with a rough one in PBEsol, which in a charged cell gives a BRMIX warning, as it starts from neutral atoms. Every run is a single point at a structure that r²SCAN relaxed in our DFT code, in a cell that a learned potential had quenched. r²SCAN and LAK are meta-GGAs, and HSE06 is a screened hybrid. A shift is a core electron's binding energy, as XPS sees it, less its element's mean in the perfect cell. An initial-state shift has no hole, and is that of the depth of r²SCAN's 1s level, for the metals too. A shift with the hole comes from the cost in total energy of taking an electron from one atom's O 1s, In 3d, Ga 2p or Zn 2p shell and out of the cell, while the valence electrons relax, without spin, and the atoms and the other core electrons are held. That cost less the 1s level's depth is set against its mean over eight O, or two atoms of that metal, drawn at random from the perfect cell, and the difference is added to the initial-state shift. So a cell's drawn atoms of one element have the same mean shift in every method, and the methods' agreement on the metals is partly by construction. The crystals were relaxed in r²SCAN in VASP, and then run likewise. In, Ga and Zn count as bonded to O within 2.65, 2.35 and 2.5 Å, and to H within 2.45, 2.2 and 2.25, and H to O within 1.3. An initial-state shift can have the wrong sign beside a defect: in our first 450 or so defects, r²SCAN's hole added 0.4 to 1.0 eV at a hydroxyl, and took 0.3 to 1.0 eV from a metal with trapped electrons, 0.2 ± 0.1 from a hydride's metal and 0.1 ± 0.2 from an O beside a vacancy. Beside a charged defect that was alone, with no free carriers, the shifts would be roughly 0.2 eV higher for each positive charge and lower for each negative one, which can be 100% of them, and that isn't added. The few drawn atoms leave the zero of the shifts with a hole unsure by about 0.04 eV, or 8% of a shift of 0.5 eV. In five defects' cells, a cutoff of 600 eV or four k-points moved r²SCAN's shifts by at most 0.01 eV, or 2% of their mean size. Between gases, such shifts were within about 5% of those of PySCF with all electrons, though each metal had only two or three gases. No larger cell was tried, and no second code has repeated a film. Against hydroxyls' measured O 1s shifts in eight crystalline hydroxides and oxyhydroxides, r²SCAN's were 14% (0.16 eV) off on average, mostly too small, which passes our bar of 25%. LAK's and HSE06's were 12% off. In amorphous InGaZnO₄, ZnGa₂O₄ and ZnAl₂O₄, seven separations of O 1s from a metal's line, less the same in that metal's own oxide, were 92% (0.23 eV) off in r²SCAN, which misses that bar, though the sources themselves scatter by 0.1 to 0.3 eV. The shifts of metal–metal bonds in GaSe and InSe had the right sign and were 33% too small, but are too few for a test. No shift at a vacancy or a hydride was checked. The methods share their atoms, so they can agree on a difference that is only the sample's scatter."], "members": [{"member": "In:Ga:Zn = 5:0:1, cooled at 30 K/ps", "note": "Over 14 values, with a standard error of about 0.04.", "r²SCAN": 0.23, "LAK": 0.24, "HSE06": 0.24}, {"member": "In:Ga:Zn = 4:1:1, cooled at 10 K/ps", "note": "Over 14 values, with a standard error of about 0.05.", "r²SCAN": 0.27, "LAK": 0.27, "HSE06": 0.27}, {"member": "In:Ga:Zn = 3:2:1, cooled at 10 K/ps", "note": "Over 16 values, with a standard error of about 0.04.", "r²SCAN": 0.24, "LAK": 0.25, "HSE06": 0.25}, {"member": "In:Ga:Zn = 2:3:1, cooled at 10 K/ps", "note": "Over 16 values, with a standard error of about 0.04.", "r²SCAN": 0.24, "LAK": 0.26, "HSE06": 0.25}, {"member": "In:Ga:Zn = 1:4:1, cooled at 10 K/ps", "note": "Over 16 values, with a standard error of about 0.06.", "r²SCAN": 0.33, "LAK": 0.33, "HSE06": 0.34}], "agreement": {"margin": 0.08, "all methods": {"on_each_member's_sign": {"agree": 5, "disagree": 0}, "on_each_pair's_order": {"agree": 1, "disagree": 0, "too_close_to_tell": 9}}, "LAK against r²SCAN": {"on_each_member's_sign": {"agree": 5, "disagree": 0}, "on_each_pair's_order": {"agree": 1, "disagree": 0, "too_close_to_tell": 9}, "mean_difference": 0.008, "mean_absolute_difference_as_percent_of_the_mean_size": 3.1, "mean_absolute_difference_in_changes_between_members_as_percent_of_their_mean_size": null}, "HSE06 against r²SCAN": {"on_each_member's_sign": {"agree": 5, "disagree": 0}, "on_each_pair's_order": {"agree": 3, "disagree": 0, "too_close_to_tell": 7}, "mean_difference": 0.008, "mean_absolute_difference_as_percent_of_the_mean_size": 3.1, "mean_absolute_difference_in_changes_between_members_as_percent_of_their_mean_size": null}}}, {"quantity": "the standard deviation over a film of the O 1s shift of an atom drawn at random, with the hole, in eV", "methods_and_checks": ["Plane-wave PAW DFT in VASP 6.6.1, with the potentials In_d, Ga_d_GW, Zn, O and H, at 450 eV, in a periodic amorphous cell of about 72 metal atoms, made self-consistent at the one k-point (¼, ¼, ¼). Each run begins with a rough one in PBEsol, which in a charged cell gives a BRMIX warning, as it starts from neutral atoms. Every run is a single point at a structure that r²SCAN relaxed in our DFT code, in a cell that a learned potential had quenched. r²SCAN and LAK are meta-GGAs, and HSE06 is a screened hybrid. A shift is a core electron's binding energy, as XPS sees it, less its element's mean in the perfect cell. An initial-state shift has no hole, and is that of the depth of r²SCAN's 1s level, for the metals too. A shift with the hole comes from the cost in total energy of taking an electron from one atom's O 1s, In 3d, Ga 2p or Zn 2p shell and out of the cell, while the valence electrons relax, without spin, and the atoms and the other core electrons are held. That cost less the 1s level's depth is set against its mean over eight O, or two atoms of that metal, drawn at random from the perfect cell, and the difference is added to the initial-state shift. So a cell's drawn atoms of one element have the same mean shift in every method, and the methods' agreement on the metals is partly by construction. The crystals were relaxed in r²SCAN in VASP, and then run likewise. In, Ga and Zn count as bonded to O within 2.65, 2.35 and 2.5 Å, and to H within 2.45, 2.2 and 2.25, and H to O within 1.3. An initial-state shift can have the wrong sign beside a defect: in our first 450 or so defects, r²SCAN's hole added 0.4 to 1.0 eV at a hydroxyl, and took 0.3 to 1.0 eV from a metal with trapped electrons, 0.2 ± 0.1 from a hydride's metal and 0.1 ± 0.2 from an O beside a vacancy. Beside a charged defect that was alone, with no free carriers, the shifts would be roughly 0.2 eV higher for each positive charge and lower for each negative one, which can be 100% of them, and that isn't added. The few drawn atoms leave the zero of the shifts with a hole unsure by about 0.04 eV, or 8% of a shift of 0.5 eV. In five defects' cells, a cutoff of 600 eV or four k-points moved r²SCAN's shifts by at most 0.01 eV, or 2% of their mean size. Between gases, such shifts were within about 5% of those of PySCF with all electrons, though each metal had only two or three gases. No larger cell was tried, and no second code has repeated a film. Against hydroxyls' measured O 1s shifts in eight crystalline hydroxides and oxyhydroxides, r²SCAN's were 14% (0.16 eV) off on average, mostly too small, which passes our bar of 25%. LAK's and HSE06's were 12% off. In amorphous InGaZnO₄, ZnGa₂O₄ and ZnAl₂O₄, seven separations of O 1s from a metal's line, less the same in that metal's own oxide, were 92% (0.23 eV) off in r²SCAN, which misses that bar, though the sources themselves scatter by 0.1 to 0.3 eV. The shifts of metal–metal bonds in GaSe and InSe had the right sign and were 33% too small, but are too few for a test. No shift at a vacancy or a hydride was checked. The methods share their atoms, so they can agree on a difference that is only the sample's scatter."], "members": [{"member": "In:Ga:Zn = 5:0:1, cooled at 30 K/ps", "note": "Over 56 values, with a standard error of about 0.03.", "r²SCAN": 0.3, "LAK": 0.31, "HSE06": 0.31}, {"member": "In:Ga:Zn = 4:1:1, cooled at 10 K/ps", "note": "Over 56 values, with a standard error of about 0.03.", "r²SCAN": 0.36, "LAK": 0.36, "HSE06": 0.37}, {"member": "In:Ga:Zn = 3:2:1, cooled at 10 K/ps", "note": "Over 64 values, with a standard error of about 0.03.", "r²SCAN": 0.36, "LAK": 0.36, "HSE06": 0.36}, {"member": "In:Ga:Zn = 2:3:1, cooled at 10 K/ps", "note": "Over 64 values, with a standard error of about 0.04.", "r²SCAN": 0.44, "LAK": 0.45, "HSE06": 0.45}, {"member": "In:Ga:Zn = 1:4:1, cooled at 10 K/ps", "note": "Over 64 values, with a standard error of about 0.04.", "r²SCAN": 0.43, "LAK": 0.44, "HSE06": 0.44}, {"member": "In:Ga:Zn = 0:5:1, cooled at 10 K/ps", "note": "Over 64 values, with a standard error of about 0.04.", "r²SCAN": 0.42, "LAK": 0.42, "HSE06": 0.43}], "agreement": {"margin": 0.06, "all methods": {"on_each_member's_sign": {"agree": 6, "disagree": 0}, "on_each_pair's_order": {"agree": 7, "disagree": 0, "too_close_to_tell": 8}}, "LAK against r²SCAN": {"on_each_member's_sign": {"agree": 6, "disagree": 0}, "on_each_pair's_order": {"agree": 7, "disagree": 0, "too_close_to_tell": 8}, "mean_difference": 0.005, "mean_absolute_difference_as_percent_of_the_mean_size": 1.3, "mean_absolute_difference_in_changes_between_members_as_percent_of_their_mean_size": 9.3}, "HSE06 against r²SCAN": {"on_each_member's_sign": {"agree": 6, "disagree": 0}, "on_each_pair's_order": {"agree": 7, "disagree": 0, "too_close_to_tell": 8}, "mean_difference": 0.00833, "mean_absolute_difference_as_percent_of_the_mean_size": 2.2, "mean_absolute_difference_in_changes_between_members_as_percent_of_their_mean_size": 5.2}}}, {"quantity": "the standard deviation over a film of the Zn 2p shift of an atom drawn at random, with the hole, in eV", "methods_and_checks": ["Plane-wave PAW DFT in VASP 6.6.1, with the potentials In_d, Ga_d_GW, Zn, O and H, at 450 eV, in a periodic amorphous cell of about 72 metal atoms, made self-consistent at the one k-point (¼, ¼, ¼). Each run begins with a rough one in PBEsol, which in a charged cell gives a BRMIX warning, as it starts from neutral atoms. Every run is a single point at a structure that r²SCAN relaxed in our DFT code, in a cell that a learned potential had quenched. r²SCAN and LAK are meta-GGAs, and HSE06 is a screened hybrid. A shift is a core electron's binding energy, as XPS sees it, less its element's mean in the perfect cell. An initial-state shift has no hole, and is that of the depth of r²SCAN's 1s level, for the metals too. A shift with the hole comes from the cost in total energy of taking an electron from one atom's O 1s, In 3d, Ga 2p or Zn 2p shell and out of the cell, while the valence electrons relax, without spin, and the atoms and the other core electrons are held. That cost less the 1s level's depth is set against its mean over eight O, or two atoms of that metal, drawn at random from the perfect cell, and the difference is added to the initial-state shift. So a cell's drawn atoms of one element have the same mean shift in every method, and the methods' agreement on the metals is partly by construction. The crystals were relaxed in r²SCAN in VASP, and then run likewise. In, Ga and Zn count as bonded to O within 2.65, 2.35 and 2.5 Å, and to H within 2.45, 2.2 and 2.25, and H to O within 1.3. An initial-state shift can have the wrong sign beside a defect: in our first 450 or so defects, r²SCAN's hole added 0.4 to 1.0 eV at a hydroxyl, and took 0.3 to 1.0 eV from a metal with trapped electrons, 0.2 ± 0.1 from a hydride's metal and 0.1 ± 0.2 from an O beside a vacancy. Beside a charged defect that was alone, with no free carriers, the shifts would be roughly 0.2 eV higher for each positive charge and lower for each negative one, which can be 100% of them, and that isn't added. The few drawn atoms leave the zero of the shifts with a hole unsure by about 0.04 eV, or 8% of a shift of 0.5 eV. In five defects' cells, a cutoff of 600 eV or four k-points moved r²SCAN's shifts by at most 0.01 eV, or 2% of their mean size. Between gases, such shifts were within about 5% of those of PySCF with all electrons, though each metal had only two or three gases. No larger cell was tried, and no second code has repeated a film. Against hydroxyls' measured O 1s shifts in eight crystalline hydroxides and oxyhydroxides, r²SCAN's were 14% (0.16 eV) off on average, mostly too small, which passes our bar of 25%. LAK's and HSE06's were 12% off. In amorphous InGaZnO₄, ZnGa₂O₄ and ZnAl₂O₄, seven separations of O 1s from a metal's line, less the same in that metal's own oxide, were 92% (0.23 eV) off in r²SCAN, which misses that bar, though the sources themselves scatter by 0.1 to 0.3 eV. The shifts of metal–metal bonds in GaSe and InSe had the right sign and were 33% too small, but are too few for a test. No shift at a vacancy or a hydride was checked. The methods share their atoms, so they can agree on a difference that is only the sample's scatter."], "members": [{"member": "In:Ga:Zn = 5:0:1, cooled at 30 K/ps", "note": "Over 14 values, with a standard error of about 0.04.", "r²SCAN": 0.21, "LAK": 0.23, "HSE06": 0.22}, {"member": "In:Ga:Zn = 4:1:1, cooled at 10 K/ps", "note": "Over 14 values, with a standard error of about 0.04.", "r²SCAN": 0.22, "LAK": 0.22, "HSE06": 0.23}, {"member": "In:Ga:Zn = 3:2:1, cooled at 10 K/ps", "note": "Over 16 values, with a standard error of about 0.04.", "r²SCAN": 0.21, "LAK": 0.22, "HSE06": 0.21}, {"member": "In:Ga:Zn = 2:3:1, cooled at 10 K/ps", "note": "Over 16 values, with a standard error of about 0.03.", "r²SCAN": 0.16, "LAK": 0.17, "HSE06": 0.17}, {"member": "In:Ga:Zn = 1:4:1, cooled at 10 K/ps", "note": "Over 16 values, with a standard error of about 0.06.", "r²SCAN": 0.34, "LAK": 0.34, "HSE06": 0.34}, {"member": "In:Ga:Zn = 0:5:1, cooled at 10 K/ps", "note": "Over 16 values, with a standard error of about 0.04.", "r²SCAN": 0.24, "LAK": 0.24, "HSE06": 0.24}], "agreement": {"margin": 0.09, "all methods": {"on_each_member's_sign": {"agree": 6, "disagree": 0}, "on_each_pair's_order": {"agree": 5, "disagree": 0, "too_close_to_tell": 10}}, "LAK against r²SCAN": {"on_each_member's_sign": {"agree": 6, "disagree": 0}, "on_each_pair's_order": {"agree": 5, "disagree": 0, "too_close_to_tell": 10}, "mean_difference": 0.00667, "mean_absolute_difference_as_percent_of_the_mean_size": 2.9, "mean_absolute_difference_in_changes_between_members_as_percent_of_their_mean_size": null}, "HSE06 against r²SCAN": {"on_each_member's_sign": {"agree": 6, "disagree": 0}, "on_each_pair's_order": {"agree": 5, "disagree": 0, "too_close_to_tell": 10}, "mean_difference": 0.005, "mean_absolute_difference_as_percent_of_the_mean_size": 2.2, "mean_absolute_difference_in_changes_between_members_as_percent_of_their_mean_size": null}}}, {"quantity": "the mean over a film of the binding energy of O 1s less In 3d's, less the same in crystalline In₂O₃, in eV", "methods_and_checks": ["Plane-wave PAW DFT in VASP 6.6.1, with the potentials In_d, Ga_d_GW, Zn, O and H, at 450 eV, in a periodic amorphous cell of about 72 metal atoms, made self-consistent at the one k-point (¼, ¼, ¼). Each run begins with a rough one in PBEsol, which in a charged cell gives a BRMIX warning, as it starts from neutral atoms. Every run is a single point at a structure that r²SCAN relaxed in our DFT code, in a cell that a learned potential had quenched. r²SCAN and LAK are meta-GGAs, and HSE06 is a screened hybrid. A shift is a core electron's binding energy, as XPS sees it, less its element's mean in the perfect cell. An initial-state shift has no hole, and is that of the depth of r²SCAN's 1s level, for the metals too. A shift with the hole comes from the cost in total energy of taking an electron from one atom's O 1s, In 3d, Ga 2p or Zn 2p shell and out of the cell, while the valence electrons relax, without spin, and the atoms and the other core electrons are held. That cost less the 1s level's depth is set against its mean over eight O, or two atoms of that metal, drawn at random from the perfect cell, and the difference is added to the initial-state shift. So a cell's drawn atoms of one element have the same mean shift in every method, and the methods' agreement on the metals is partly by construction. The crystals were relaxed in r²SCAN in VASP, and then run likewise. In, Ga and Zn count as bonded to O within 2.65, 2.35 and 2.5 Å, and to H within 2.45, 2.2 and 2.25, and H to O within 1.3. An initial-state shift can have the wrong sign beside a defect: in our first 450 or so defects, r²SCAN's hole added 0.4 to 1.0 eV at a hydroxyl, and took 0.3 to 1.0 eV from a metal with trapped electrons, 0.2 ± 0.1 from a hydride's metal and 0.1 ± 0.2 from an O beside a vacancy. Beside a charged defect that was alone, with no free carriers, the shifts would be roughly 0.2 eV higher for each positive charge and lower for each negative one, which can be 100% of them, and that isn't added. The few drawn atoms leave the zero of the shifts with a hole unsure by about 0.04 eV, or 8% of a shift of 0.5 eV. In five defects' cells, a cutoff of 600 eV or four k-points moved r²SCAN's shifts by at most 0.01 eV, or 2% of their mean size. Between gases, such shifts were within about 5% of those of PySCF with all electrons, though each metal had only two or three gases. No larger cell was tried, and no second code has repeated a film. Against hydroxyls' measured O 1s shifts in eight crystalline hydroxides and oxyhydroxides, r²SCAN's were 14% (0.16 eV) off on average, mostly too small, which passes our bar of 25%. LAK's and HSE06's were 12% off. In amorphous InGaZnO₄, ZnGa₂O₄ and ZnAl₂O₄, seven separations of O 1s from a metal's line, less the same in that metal's own oxide, were 92% (0.23 eV) off in r²SCAN, which misses that bar, though the sources themselves scatter by 0.1 to 0.3 eV. The shifts of metal–metal bonds in GaSe and InSe had the right sign and were 33% too small, but are too few for a test. No shift at a vacancy or a hydride was checked. The methods share their atoms, so they can agree on a difference that is only the sample's scatter."], "members": [{"member": "In:Ga:Zn = 5:0:1, cooled at 30 K/ps", "note": "Over 7 values, with a standard error of about 0.01.", "r²SCAN": -0.15, "LAK": -0.16, "HSE06": -0.16}, {"member": "In:Ga:Zn = 4:1:1, cooled at 10 K/ps", "note": "Over 7 values, with a standard error of about 0.03.", "r²SCAN": 0.0, "LAK": 0.0, "HSE06": -0.02}, {"member": "In:Ga:Zn = 3:2:1, cooled at 10 K/ps", "note": "Over 8 values, with a standard error of about 0.02.", "r²SCAN": 0.09, "LAK": 0.09, "HSE06": 0.06}, {"member": "In:Ga:Zn = 2:3:1, cooled at 10 K/ps", "note": "Over 8 values, with a standard error of about 0.03.", "r²SCAN": 0.18, "LAK": 0.19, "HSE06": 0.17}, {"member": "In:Ga:Zn = 1:4:1, cooled at 10 K/ps", "note": "Over 8 values, with a standard error of about 0.02.", "r²SCAN": 0.25, "LAK": 0.26, "HSE06": 0.22}], "agreement": {"margin": 0.04, "all methods": {"on_each_member's_sign": {"agree": 4, "disagree": 0, "too_close_to_tell": 1}, "on_each_pair's_order": {"agree": 10, "disagree": 0}}, "LAK against r²SCAN": {"on_each_member's_sign": {"agree": 4, "disagree": 0, "too_close_to_tell": 1}, "on_each_pair's_order": {"agree": 10, "disagree": 0}, "mean_difference": 0.002, "mean_absolute_difference_as_percent_of_the_mean_size": 4.5, "mean_absolute_difference_in_changes_between_members_as_percent_of_their_mean_size": 5.1}, "HSE06 against r²SCAN": {"on_each_member's_sign": {"agree": 4, "disagree": 0, "too_close_to_tell": 1}, "on_each_pair's_order": {"agree": 10, "disagree": 0}, "mean_difference": -0.02, "mean_absolute_difference_as_percent_of_the_mean_size": 14.9, "mean_absolute_difference_in_changes_between_members_as_percent_of_their_mean_size": 6.1}}}, {"quantity": "the mean over a film of the binding energy of O 1s less Zn 2p's, less the same in crystalline ZnO, in eV", "methods_and_checks": ["Plane-wave PAW DFT in VASP 6.6.1, with the potentials In_d, Ga_d_GW, Zn, O and H, at 450 eV, in a periodic amorphous cell of about 72 metal atoms, made self-consistent at the one k-point (¼, ¼, ¼). Each run begins with a rough one in PBEsol, which in a charged cell gives a BRMIX warning, as it starts from neutral atoms. Every run is a single point at a structure that r²SCAN relaxed in our DFT code, in a cell that a learned potential had quenched. r²SCAN and LAK are meta-GGAs, and HSE06 is a screened hybrid. A shift is a core electron's binding energy, as XPS sees it, less its element's mean in the perfect cell. An initial-state shift has no hole, and is that of the depth of r²SCAN's 1s level, for the metals too. A shift with the hole comes from the cost in total energy of taking an electron from one atom's O 1s, In 3d, Ga 2p or Zn 2p shell and out of the cell, while the valence electrons relax, without spin, and the atoms and the other core electrons are held. That cost less the 1s level's depth is set against its mean over eight O, or two atoms of that metal, drawn at random from the perfect cell, and the difference is added to the initial-state shift. So a cell's drawn atoms of one element have the same mean shift in every method, and the methods' agreement on the metals is partly by construction. The crystals were relaxed in r²SCAN in VASP, and then run likewise. In, Ga and Zn count as bonded to O within 2.65, 2.35 and 2.5 Å, and to H within 2.45, 2.2 and 2.25, and H to O within 1.3. An initial-state shift can have the wrong sign beside a defect: in our first 450 or so defects, r²SCAN's hole added 0.4 to 1.0 eV at a hydroxyl, and took 0.3 to 1.0 eV from a metal with trapped electrons, 0.2 ± 0.1 from a hydride's metal and 0.1 ± 0.2 from an O beside a vacancy. Beside a charged defect that was alone, with no free carriers, the shifts would be roughly 0.2 eV higher for each positive charge and lower for each negative one, which can be 100% of them, and that isn't added. The few drawn atoms leave the zero of the shifts with a hole unsure by about 0.04 eV, or 8% of a shift of 0.5 eV. In five defects' cells, a cutoff of 600 eV or four k-points moved r²SCAN's shifts by at most 0.01 eV, or 2% of their mean size. Between gases, such shifts were within about 5% of those of PySCF with all electrons, though each metal had only two or three gases. No larger cell was tried, and no second code has repeated a film. Against hydroxyls' measured O 1s shifts in eight crystalline hydroxides and oxyhydroxides, r²SCAN's were 14% (0.16 eV) off on average, mostly too small, which passes our bar of 25%. LAK's and HSE06's were 12% off. In amorphous InGaZnO₄, ZnGa₂O₄ and ZnAl₂O₄, seven separations of O 1s from a metal's line, less the same in that metal's own oxide, were 92% (0.23 eV) off in r²SCAN, which misses that bar, though the sources themselves scatter by 0.1 to 0.3 eV. The shifts of metal–metal bonds in GaSe and InSe had the right sign and were 33% too small, but are too few for a test. No shift at a vacancy or a hydride was checked. The methods share their atoms, so they can agree on a difference that is only the sample's scatter."], "members": [{"member": "In:Ga:Zn = 5:0:1, cooled at 30 K/ps", "note": "Over 7 values, with a standard error of about 0.03.", "r²SCAN": -0.54, "LAK": -0.52, "HSE06": -0.49}, {"member": "In:Ga:Zn = 4:1:1, cooled at 10 K/ps", "note": "Over 7 values, with a standard error of about 0.03.", "r²SCAN": -0.53, "LAK": -0.51, "HSE06": -0.48}, {"member": "In:Ga:Zn = 3:2:1, cooled at 10 K/ps", "note": "Over 8 values, with a standard error of about 0.02.", "r²SCAN": -0.34, "LAK": -0.33, "HSE06": -0.3}, {"member": "In:Ga:Zn = 2:3:1, cooled at 10 K/ps", "note": "Over 8 values, with a standard error of about 0.05.", "r²SCAN": -0.27, "LAK": -0.26, "HSE06": -0.23}, {"member": "In:Ga:Zn = 1:4:1, cooled at 10 K/ps", "note": "Over 8 values, with a standard error of about 0.04.", "r²SCAN": -0.18, "LAK": -0.16, "HSE06": -0.14}, {"member": "In:Ga:Zn = 0:5:1, cooled at 10 K/ps", "note": "Over 8 values, with a standard error of about 0.03.", "r²SCAN": -0.02, "LAK": 0.0, "HSE06": 0.02}], "agreement": {"margin": 0.07, "all methods": {"on_each_member's_sign": {"agree": 5, "disagree": 0, "too_close_to_tell": 1}, "on_each_pair's_order": {"agree": 13, "disagree": 0, "too_close_to_tell": 2}}, "LAK against r²SCAN": {"on_each_member's_sign": {"agree": 5, "disagree": 0, "too_close_to_tell": 1}, "on_each_pair's_order": {"agree": 13, "disagree": 0, "too_close_to_tell": 2}, "mean_difference": 0.0167, "mean_absolute_difference_as_percent_of_the_mean_size": 5.3, "mean_absolute_difference_in_changes_between_members_as_percent_of_their_mean_size": 2.2}, "HSE06 against r²SCAN": {"on_each_member's_sign": {"agree": 5, "disagree": 0, "too_close_to_tell": 1}, "on_each_pair's_order": {"agree": 13, "disagree": 0, "too_close_to_tell": 2}, "mean_difference": 0.0433, "mean_absolute_difference_as_percent_of_the_mean_size": 13.8, "mean_absolute_difference_in_changes_between_members_as_percent_of_their_mean_size": 2.2}}}, {"quantity": "the standard deviation over a film of the Ga 2p shift of an atom drawn at random, with the hole, in eV", "methods_and_checks": ["Plane-wave PAW DFT in VASP 6.6.1, with the potentials In_d, Ga_d_GW, Zn, O and H, at 450 eV, in a periodic amorphous cell of about 72 metal atoms, made self-consistent at the one k-point (¼, ¼, ¼). Each run begins with a rough one in PBEsol, which in a charged cell gives a BRMIX warning, as it starts from neutral atoms. Every run is a single point at a structure that r²SCAN relaxed in our DFT code, in a cell that a learned potential had quenched. r²SCAN and LAK are meta-GGAs, and HSE06 is a screened hybrid. A shift is a core electron's binding energy, as XPS sees it, less its element's mean in the perfect cell. An initial-state shift has no hole, and is that of the depth of r²SCAN's 1s level, for the metals too. A shift with the hole comes from the cost in total energy of taking an electron from one atom's O 1s, In 3d, Ga 2p or Zn 2p shell and out of the cell, while the valence electrons relax, without spin, and the atoms and the other core electrons are held. That cost less the 1s level's depth is set against its mean over eight O, or two atoms of that metal, drawn at random from the perfect cell, and the difference is added to the initial-state shift. So a cell's drawn atoms of one element have the same mean shift in every method, and the methods' agreement on the metals is partly by construction. The crystals were relaxed in r²SCAN in VASP, and then run likewise. In, Ga and Zn count as bonded to O within 2.65, 2.35 and 2.5 Å, and to H within 2.45, 2.2 and 2.25, and H to O within 1.3. An initial-state shift can have the wrong sign beside a defect: in our first 450 or so defects, r²SCAN's hole added 0.4 to 1.0 eV at a hydroxyl, and took 0.3 to 1.0 eV from a metal with trapped electrons, 0.2 ± 0.1 from a hydride's metal and 0.1 ± 0.2 from an O beside a vacancy. Beside a charged defect that was alone, with no free carriers, the shifts would be roughly 0.2 eV higher for each positive charge and lower for each negative one, which can be 100% of them, and that isn't added. The few drawn atoms leave the zero of the shifts with a hole unsure by about 0.04 eV, or 8% of a shift of 0.5 eV. In five defects' cells, a cutoff of 600 eV or four k-points moved r²SCAN's shifts by at most 0.01 eV, or 2% of their mean size. Between gases, such shifts were within about 5% of those of PySCF with all electrons, though each metal had only two or three gases. No larger cell was tried, and no second code has repeated a film. Against hydroxyls' measured O 1s shifts in eight crystalline hydroxides and oxyhydroxides, r²SCAN's were 14% (0.16 eV) off on average, mostly too small, which passes our bar of 25%. LAK's and HSE06's were 12% off. In amorphous InGaZnO₄, ZnGa₂O₄ and ZnAl₂O₄, seven separations of O 1s from a metal's line, less the same in that metal's own oxide, were 92% (0.23 eV) off in r²SCAN, which misses that bar, though the sources themselves scatter by 0.1 to 0.3 eV. The shifts of metal–metal bonds in GaSe and InSe had the right sign and were 33% too small, but are too few for a test. No shift at a vacancy or a hydride was checked. The methods share their atoms, so they can agree on a difference that is only the sample's scatter."], "members": [{"member": "In:Ga:Zn = 4:1:1, cooled at 10 K/ps", "note": "Over 14 values, with a standard error of about 0.04.", "r²SCAN": 0.19, "LAK": 0.19, "HSE06": 0.19}, {"member": "In:Ga:Zn = 3:2:1, cooled at 10 K/ps", "note": "Over 16 values, with a standard error of about 0.04.", "r²SCAN": 0.24, "LAK": 0.24, "HSE06": 0.24}, {"member": "In:Ga:Zn = 2:3:1, cooled at 10 K/ps", "note": "Over 16 values, with a standard error of about 0.05.", "r²SCAN": 0.28, "LAK": 0.28, "HSE06": 0.28}, {"member": "In:Ga:Zn = 1:4:1, cooled at 10 K/ps", "note": "Over 16 values, with a standard error of about 0.03.", "r²SCAN": 0.19, "LAK": 0.19, "HSE06": 0.2}, {"member": "In:Ga:Zn = 0:5:1, cooled at 10 K/ps", "note": "Over 16 values, with a standard error of about 0.04.", "r²SCAN": 0.24, "LAK": 0.24, "HSE06": 0.25}], "agreement": {"margin": 0.07, "all methods": {"on_each_member's_sign": {"agree": 5, "disagree": 0}, "on_each_pair's_order": {"agree": 2, "disagree": 0, "too_close_to_tell": 8}}, "LAK against r²SCAN": {"on_each_member's_sign": {"agree": 5, "disagree": 0}, "on_each_pair's_order": {"agree": 2, "disagree": 0, "too_close_to_tell": 8}, "mean_difference": 0.0, "mean_absolute_difference_as_percent_of_the_mean_size": 0.0, "mean_absolute_difference_in_changes_between_members_as_percent_of_their_mean_size": null}, "HSE06 against r²SCAN": {"on_each_member's_sign": {"agree": 5, "disagree": 0}, "on_each_pair's_order": {"agree": 2, "disagree": 0, "too_close_to_tell": 8}, "mean_difference": 0.004, "mean_absolute_difference_as_percent_of_the_mean_size": 1.8, "mean_absolute_difference_in_changes_between_members_as_percent_of_their_mean_size": null}}}, {"quantity": "the mean over a film of the binding energy of O 1s less Ga 2p's, less the same in crystalline β-Ga₂O₃, in eV", "methods_and_checks": ["Plane-wave PAW DFT in VASP 6.6.1, with the potentials In_d, Ga_d_GW, Zn, O and H, at 450 eV, in a periodic amorphous cell of about 72 metal atoms, made self-consistent at the one k-point (¼, ¼, ¼). Each run begins with a rough one in PBEsol, which in a charged cell gives a BRMIX warning, as it starts from neutral atoms. Every run is a single point at a structure that r²SCAN relaxed in our DFT code, in a cell that a learned potential had quenched. r²SCAN and LAK are meta-GGAs, and HSE06 is a screened hybrid. A shift is a core electron's binding energy, as XPS sees it, less its element's mean in the perfect cell. An initial-state shift has no hole, and is that of the depth of r²SCAN's 1s level, for the metals too. A shift with the hole comes from the cost in total energy of taking an electron from one atom's O 1s, In 3d, Ga 2p or Zn 2p shell and out of the cell, while the valence electrons relax, without spin, and the atoms and the other core electrons are held. That cost less the 1s level's depth is set against its mean over eight O, or two atoms of that metal, drawn at random from the perfect cell, and the difference is added to the initial-state shift. So a cell's drawn atoms of one element have the same mean shift in every method, and the methods' agreement on the metals is partly by construction. The crystals were relaxed in r²SCAN in VASP, and then run likewise. In, Ga and Zn count as bonded to O within 2.65, 2.35 and 2.5 Å, and to H within 2.45, 2.2 and 2.25, and H to O within 1.3. An initial-state shift can have the wrong sign beside a defect: in our first 450 or so defects, r²SCAN's hole added 0.4 to 1.0 eV at a hydroxyl, and took 0.3 to 1.0 eV from a metal with trapped electrons, 0.2 ± 0.1 from a hydride's metal and 0.1 ± 0.2 from an O beside a vacancy. Beside a charged defect that was alone, with no free carriers, the shifts would be roughly 0.2 eV higher for each positive charge and lower for each negative one, which can be 100% of them, and that isn't added. The few drawn atoms leave the zero of the shifts with a hole unsure by about 0.04 eV, or 8% of a shift of 0.5 eV. In five defects' cells, a cutoff of 600 eV or four k-points moved r²SCAN's shifts by at most 0.01 eV, or 2% of their mean size. Between gases, such shifts were within about 5% of those of PySCF with all electrons, though each metal had only two or three gases. No larger cell was tried, and no second code has repeated a film. Against hydroxyls' measured O 1s shifts in eight crystalline hydroxides and oxyhydroxides, r²SCAN's were 14% (0.16 eV) off on average, mostly too small, which passes our bar of 25%. LAK's and HSE06's were 12% off. In amorphous InGaZnO₄, ZnGa₂O₄ and ZnAl₂O₄, seven separations of O 1s from a metal's line, less the same in that metal's own oxide, were 92% (0.23 eV) off in r²SCAN, which misses that bar, though the sources themselves scatter by 0.1 to 0.3 eV. The shifts of metal–metal bonds in GaSe and InSe had the right sign and were 33% too small, but are too few for a test. No shift at a vacancy or a hydride was checked. The methods share their atoms, so they can agree on a difference that is only the sample's scatter."], "members": [{"member": "In:Ga:Zn = 4:1:1, cooled at 10 K/ps", "note": "Over 7 values, with a standard error of about 0.03.", "r²SCAN": -0.44, "LAK": -0.43, "HSE06": -0.43}, {"member": "In:Ga:Zn = 3:2:1, cooled at 10 K/ps", "note": "Over 8 values, with a standard error of about 0.02.", "r²SCAN": -0.36, "LAK": -0.34, "HSE06": -0.36}, {"member": "In:Ga:Zn = 2:3:1, cooled at 10 K/ps", "note": "Over 8 values, with a standard error of about 0.02.", "r²SCAN": -0.24, "LAK": -0.23, "HSE06": -0.24}, {"member": "In:Ga:Zn = 1:4:1, cooled at 10 K/ps", "note": "Over 8 values, with a standard error of about 0.02.", "r²SCAN": -0.17, "LAK": -0.15, "HSE06": -0.18}, {"member": "In:Ga:Zn = 0:5:1, cooled at 10 K/ps", "note": "Over 8 values, with a standard error of about 0.02.", "r²SCAN": -0.08, "LAK": -0.07, "HSE06": -0.09}], "agreement": {"margin": 0.05, "all methods": {"on_each_member's_sign": {"agree": 5, "disagree": 0}, "on_each_pair's_order": {"agree": 10, "disagree": 0}}, "LAK against r²SCAN": {"on_each_member's_sign": {"agree": 5, "disagree": 0}, "on_each_pair's_order": {"agree": 10, "disagree": 0}, "mean_difference": 0.014, "mean_absolute_difference_as_percent_of_the_mean_size": 5.4, "mean_absolute_difference_in_changes_between_members_as_percent_of_their_mean_size": 3.3}, "HSE06 against r²SCAN": {"on_each_member's_sign": {"agree": 5, "disagree": 0}, "on_each_pair's_order": {"agree": 10, "disagree": 0}, "mean_difference": -0.002, "mean_absolute_difference_as_percent_of_the_mean_size": 2.3, "mean_absolute_difference_in_changes_between_members_as_percent_of_their_mean_size": 5.5}}}]}